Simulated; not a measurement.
{"material": "perovskite BaZrO₃ with 1 Y for Zr and 1 Ta for Zr in 8 formula units, in the lowest arrangement found, stress-free", "wanted": "its permittivity, soft modes and gap, as a capacitor's dielectric", "series": ["perovskite BaMO₃ with 1 Y for M and 1 Ta for M in 8 formula units, in the lowest arrangement found, stress-free: M changes", "perovskite BaZrO₃ with 1 M for Zr and 1 Ta for Zr in 8 formula units, in the lowest arrangement found, stress-free: M changes", "perovskite BaZrO₃ with 1 Y for Zr and 1 M for Zr in 8 formula units, in the lowest arrangement found, stress-free: M changes", "perovskite BaZrO₃ with 1 Y for Zr in 8 formula units, made neutral, in the lowest arrangement found, stress-free: what makes it neutral changes", "perovskite AZrO₃ with 1 Y for Zr and 1 Ta for Zr in 8 formula units, in the lowest arrangement found, stress-free: A changes"], "method": "Plane-wave PAW DFT in VASP 6.6.1 (a patched build, r10 and r13), at 0 K and without spin, in a neutral periodic cell, Ba₈Zr₆YTaO₂₄. It has a cutoff of 600 eV, mostly the GW potentials, a correction for Pulay stress, and 8 k-points, moved a quarter of a step off Γ. The learned potential PET-MAD relaxed all 3 distinct arrangements of the added and missing atoms. It then searched for distortions from 40 shaken starts, and PBEsol relaxed its lowest minimum. As the cell repeats, its added Ta and Y atoms form endless rows of sites under 4 Å apart. Each functional relaxed the atoms and the lattice itself, and went on downhill wherever a vibration at Γ was unstable, alone or with a strain, whose stiffness was taken from the learned potential. So only distortions with this cell's period were tried. Force constants are by central differences: along all 117 directions in PBEsol, and along the soft and polar ones (23 in r²SCAN+rVV10 and 24 in the LDA) in the others, with PBEsol's between the rest. Optical permittivities and Born charges are by perturbation theory, which VASP doesn't have for meta-GGAs. So each permittivity that is labelled r²SCAN+rVV10 has that functional's structure and forces, but PBEsol's optical part and Born charges on that structure. For fields of 1 MV/cm, the atoms are relaxed at fixed strain under the field's forces on their zero-field Born charges, with the symmetry that the field leaves. Gaps are on a finer mesh through Γ. A hybrid's is for the r²SCAN+rVV10 structure, as PBEsol's gap there plus the hybrid's change from it on a coarse mesh. The dielectric-dependent hybrid is PBE0 with its share of exact exchange set to 1 over PBEsol's mean optical permittivity there. In PBEsol and the LDA the force constants and the relaxations in a field have a real-space grid twice as fine as the structure's, since the force on Zr is sensitive to it.", "definitions": "Permittivities are relative and at fixed strain, for one domain with classical ions at 0 K, and have no part from moving walls, hopping defects or carriers. a, b and c are the conventional axes of the ideal perovskite structure, as this cell deforms them. Where it shears them, values along a, b and c are along the three perpendicular directions that lie nearest to them. A mean is a third of the trace. A numerical range is for every force constant being 0.1 eV/Å² stiffer or softer, and a permittivity is given as over a value where a direction that carries a dipole is too flat to resolve. The permittivity between two fields is the change in electric displacement over the change in field, each applied to the relaxed cell. An axis's soft mode is the lowest transverse vibration that gives at least a tenth of the ions' permittivity along it, or else the one that gives most. Where several give about a tenth, a slight change in the forces can change which that is. A negative frequency is an imaginary one. A polar distortion is one that allows a polarisation which the ions on their ideal sites wouldn't, and may be only a dopant's off-centring. Shifts are from the nearest ideal sites, less the anions' mean shift. Their polarisation has no part from the electrons, and includes that of the atoms that move around a dopant or vacancy, which isn't ferroelectricity. Space groups hold within 0.012 Å, and coordinations are Hoppe's effective ones. A cell's framework is the bonds of the cations on Zr's sites, up to 1.3 times each one's mean length. The cell counts as its phase while it keeps most of the ideal framework's bonds, gains few others, and keeps roughly its shape, so it may be tilted, distorted, or rebuilt around a dopant.", "known_errors": ["Against measurements, where the first method is judged by marks that were set beforehand. In these checks alone, a cell with any polar distortion counts as having a 1/ε of 0, since none of the measured crystals is ferroelectric.", "1/ε of zirconates, hafnates, scandates and like perovskites at room temperature, in r²SCAN+rVV10, PBEsol and the LDA: 22 values are off by a mean 10%, 13% and 11%, or with signs −2.5%, −8% and −2.3% (mark 20%). That passes.", "1/ε between undoped oxides or their axes, in r²SCAN+rVV10, PBEsol and the LDA: 20 changes are off by 23%, 24% and 26% of their mean size (mark 50%); the sign is right in 20, 20 and 20 of 20 (mark 80%). That passes. Scored again afterwards, with each polar cell's own permittivity: 20 changes are off by 24%, 26% and 26% of their mean size; the sign is right in 20, 19 and 20 of 20.", "1/ε with doping or alloying, in rutile, perovskites and MgO, where Al in rutile has only a sign, in r²SCAN+rVV10, PBEsol and the LDA: 7 changes are off by 132%, 122% and 136% of their mean size (mark 50%); the sign is right in 8, 5 and 7 of 10 (mark 80%). That misses. Scored again afterwards, with each polar cell's own permittivity: 7 changes are off by 62%, 72% and 63% of their mean size; the sign is right in 8, 6 and 7 of 10.", "The permittivity in a field has no check against measurements for such oxides.", "Undoped oxides' soft modes at room temperature, in r²SCAN+rVV10, PBEsol and the LDA: 11 values are off by a mean 17%, 27% and 15%, or with signs −14%, −27% and −9% (mark 15%). That misses.", "Undoped oxides' lattice constants at room temperature, in r²SCAN+rVV10, PBEsol and the LDA: 12 values are off by a mean 0.2%, 0.3% and 1.2%, or with signs −0.2%, −0.3% and −1.2% (mark 0.5%). That passes.", "Undoped oxides' optical permittivity, which for the first method is PBEsol's on its structure, in r²SCAN+rVV10, PBEsol and the LDA: 7 values are off by a mean 15%, 16% and 15%, or with signs 15%, 16% and 15% (mark 10%). That misses.", "Undoped oxides' gaps, mostly optical ones, in HSE06, the dielectric-dependent hybrid, r²SCAN+rVV10, PBEsol and the LDA: 18 values are off by a mean 8%, 6%, 29%, 42% and 40%, or with signs −2.6%, 3.0%, −29%, −42% and −40% (mark 10%); 11 changes are off by 38%, 20%, 38%, 48% and 43% of their mean size (mark 50%); the sign is right in 10, 11, 10, 9 and 10 of 11 (mark 80%). That passes.", "A ferroelectric cell's permittivity is that of one frozen domain. So a dopant or strain that makes it more polar can lower it here, and yet raise it at room temperature, by bringing the Curie point nearer. No such permittivity has a check against measurements.", "A finer k-mesh moved a soft mode's force constant by up to 0.1 eV/Å² in rutile, anatase and SrTiO₃, which is about 3% of a permittivity of 100, and 30% of one of 1,000. Equivalent axes can differ by as much. Four cases were repeated whole on finer meshes, which moved their gaps by under 1%.", "In the first 63 repeats in Quantum ESPRESSO, with other potentials, PBEsol's 1/ε differed by a median 3%. Soft crystals differed more: KTaO₃'s permittivity was about 330 here and 2,500 there, and BaO's 109 and 75.", "A doped cell is one arrangement, and not an average over them. So the arrangement, and the cell's shape, can decide the sign of a change, and of a trend with the share.", "The learned potential slightly favours polar forms. Of the first 135 cells that were searched again from another seed, two ended lower, by 1 and 4 meV per formula unit. "], "static_permittivity_along_a_b_c": {"r²SCAN+rVV10": [64.1, 43.7, 64.1], "PBEsol": [77.4, 48.6, 77.4], "LDA": [62.3, 42.8, 62.3]}, "mean_static_permittivity": {"r²SCAN+rVV10": 57.3, "PBEsol": 67.8, "LDA": 55.8}, "optical_permittivity_along_a_b_c": {"PBEsol on the r²SCAN+rVV10 structure": [4.88, 4.92, 4.88], "PBEsol": [4.88, 4.94, 4.88], "LDA": [4.87, 4.95, 4.87]}, "along c (the most polarisable axis in PBEsol)": {"static_permittivity's_numerical_range": {"r²SCAN+rVV10": [61.1, 67.6], "PBEsol": [72.7, 83.0], "LDA": [59.3, 65.8]}, "permittivity_between_fields_of_±1_MV_per_cm": {"r²SCAN+rVV10": 60.9, "PBEsol": 71.5, "LDA": 60.1}, "polarisation_gained_in_each_field_uC_per_cm2": {"r²SCAN+rVV10": [5.3, 5.3], "PBEsol": [6.24, 6.24], "LDA": [5.24, 5.24]}, "energy_stored_in_each_field_J_per_cm3": {"r²SCAN+rVV10": [2.58, 2.58], "PBEsol": [3.0, 3.0], "LDA": [2.57, 2.57]}}, "soft_mode_along_a_b_c_per_cm": {"r²SCAN+rVV10": [93, 113, 93], "PBEsol": [88, 108, 88], "LDA": [97, 130, 97]}, "its_share_of_the_ions'_permittivity": {"r²SCAN+rVV10": [0.27, 0.13, 0.27], "PBEsol": [0.46, 0.15, 0.46], "LDA": [0.28, 0.32, 0.28]}, "the_cell's_lowest_and_highest_optical_vibration_per_cm": {"PBEsol": [42, 800]}, "gap_eV": {"r²SCAN+rVV10": 3.37, "PBEsol": 2.85, "LDA": 2.81, "HSE06": 4.41, "dielectric-dependent hybrid": 4.75}, "dielectric-dependent_hybrid's_share_of_exact_exchange": 0.204, "space_group": {"r²SCAN+rVV10": "P4/m", "PBEsol": "P4/m", "LDA": "P4/m"}, "a_b_c_A": {"r²SCAN+rVV10": [4.19, 4.214, 4.19], "PBEsol": [4.172, 4.205, 4.172], "LDA": [4.137, 4.177, 4.137]}, "angles_deg": {"r²SCAN+rVV10": [90.0, 90.0, 90.0], "PBEsol": [90.0, 90.0, 90.0], "LDA": [90.0, 90.0, 90.0]}, "volume_per_formula_unit_A3": {"r²SCAN+rVV10": 74.0, "PBEsol": 73.19, "LDA": 71.5}, "mean_polar_shift_of_Zr_along_a_b_c_A": {"r²SCAN+rVV10": [0.0, 0.0, 0.0], "PBEsol": [0.0, 0.0, 0.0], "LDA": [0.0, 0.0, 0.0]}, "mean_angle_at_the_anions_that_join_octahedra_deg": {"r²SCAN+rVV10": 173.6, "PBEsol": 171.7, "LDA": 170.9}, "what_explains_them_in_r²SCAN+rVV10": {"by_element": {"Ba": {"mean_bond_A": 2.943, "shortest_bond_A": 2.764, "coordination": 11.4, "largest_shift_A": 0.02, "mean_PBEsol_born_charge_along_a_b_c_e": [2.71, 2.82, 2.71]}, "Zr": {"mean_bond_A": 2.102, "shortest_bond_A": 2.04, "coordination": 6.0, "largest_shift_A": 0.0, "mean_PBEsol_born_charge_along_a_b_c_e": [6.04, 6.07, 6.04]}, "Ta": {"mean_bond_A": 2.001, "shortest_bond_A": 1.957, "coordination": 5.9, "largest_shift_A": 0.0, "mean_PBEsol_born_charge_along_a_b_c_e": [7.25, 6.73, 7.25]}, "Y": {"mean_bond_A": 2.21, "shortest_bond_A": 2.19, "coordination": 6.0, "largest_shift_A": 0.0, "mean_PBEsol_born_charge_along_a_b_c_e": [4.62, 4.55, 4.62]}, "O": {"largest_shift_A": 0.3, "mean_PBEsol_born_charge_along_a_b_c_e": [-2.91, -2.93, -2.91]}}, "framework's_bonds": {"ideal": 48, "lost": 0, "new": 0}, "valence_edge": {"over_the_mean_potential_at_the_oxygen_cores_eV": 121.75, "elements'_shares": {"O": 0.85, "Y": 0.11}}, "conduction_edge": {"over_the_mean_potential_at_the_oxygen_cores_eV": 125.12, "elements'_shares": {"Zr": 0.55, "Ta": 0.37, "O": 0.05}}}, "changes": {"from": "perovskite BaZrO₃, stress-free", "1000 over the mean static permittivity": {"r²SCAN+rVV10": -3.1, "PBEsol": -3.3, "LDA": -2.6, "methods_agree_on_the_sign": "yes"}, "the permittivity between fields of ±1 MV/cm along the most polarisable axis": {"r²SCAN+rVV10": 12.5, "PBEsol": 15.3, "LDA": 10.3, "methods_agree_on_the_sign": "yes"}, "the gap, in eV": {"r²SCAN+rVV10": -0.37, "PBEsol": -0.4, "LDA": -0.47, "HSE06": -0.34, "dielectric-dependent hybrid": -0.32, "methods_agree_on_the_sign": "yes"}}, "a_further_search": "A search three times as long as the first, from another seed, ended no more than 0.5 meV per formula unit lower in PBEsol.", "r²SCAN+rVV10_structure": {"cell_A": [[8.381, 0.0, 0.0], [0.0, 8.428, 0.0], [0.0, 0.0, 8.381]], "fractional_positions": {"Ba": "0.9989 0.9985 0.9997; 0.0003 0.9985 0.4989; 0.9989 0.5015 0.9997; 0.0003 0.5015 0.4989; 0.4997 0.9985 0.0011; 0.5011 0.9985 0.5003; 0.4997 0.5015 0.0011; 0.5011 0.5015 0.5003", "Zr": "0.2500 0.2500 0.2500; 0.2500 0.7500 0.2500; 0.7500 0.2500 0.2500; 0.7500 0.2500 0.7500; 0.7500 0.7500 0.2500; 0.7500 0.7500 0.7500", "Ta": "0.2500 0.2500 0.7500", "Y": "0.2500 0.7500 0.7500", "O": "0.2408 0.2500 0.9918; 0.0009 0.2500 0.2603; 0.2500 0.0029 0.2500; 0.2592 0.2500 0.5082; 0.0082 0.2500 0.7408; 0.2500 0.0178 0.7500; 0.2847 0.7500 0.0090; 0.9987 0.7500 0.2195; 0.2500 0.4971 0.2500; 0.2153 0.7500 0.4910; 0.9910 0.7500 0.7847; 0.2500 0.4822 0.7500; 0.7603 0.2500 0.9991; 0.4991 0.2500 0.2397; 0.7500 0.0007 0.2500; 0.7397 0.2500 0.5009; 0.4918 0.2500 0.7592; 0.7500 0.0029 0.7500; 0.7195 0.7500 0.0013; 0.5013 0.7500 0.2805; 0.7500 0.4993 0.2500; 0.7805 0.7500 0.4987; 0.5090 0.7500 0.7153; 0.7500 0.4971 0.7500"}}, "run_times": ["a search with the learned potential PET-MAD, 2 runs (40 atoms): 276 to 469 s each on 16 vCPUs (AMD EPYC, Intel Xeon).", "PBEsol relaxation in VASP, 5 runs (40 atoms): 283 to 704 s each on 32 vCPUs (AMD EPYC, Intel Xeon).", "PBEsol forces on displaced atoms in VASP, 6 runs (40 atoms): 1,082 to 2,418 s each on 32 vCPUs (AMD EPYC, Intel Xeon).", "r²SCAN+rVV10 relaxation in VASP, 2 runs (40 atoms): 1,296 to 1,602 s each on 32 vCPUs (AMD EPYC).", "PBEsol permittivity and Born charges by perturbation theory in VASP, 2 runs (40 atoms): 1,871 to 3,301 s each on 32 vCPUs (AMD EPYC).", "r²SCAN+rVV10 forces on displaced atoms in VASP, 3 runs (40 atoms): 936 to 1,864 s each on 32 vCPUs (AMD EPYC).", "LDA relaxation in VASP (40 atoms): 784 s on 32 vCPUs (AMD EPYC).", "LDA forces on displaced atoms in VASP, 3 runs (40 atoms): 397 to 2,590 s each on 32 vCPUs (AMD EPYC, Intel Xeon).", "r²SCAN+rVV10 relaxation under constant forces in VASP (40 atoms): 1,805 s on 32 vCPUs (Intel Xeon).", "r²SCAN+rVV10 levels on a fine mesh in VASP (40 atoms): 974 s on 32 vCPUs (AMD EPYC).", "PBEsol relaxation under constant forces in VASP (40 atoms): 1,128 s on 32 vCPUs (AMD EPYC).", "PBEsol levels on a fine mesh in VASP, 2 runs (40 atoms): 785 to 836 s each on 32 vCPUs (AMD EPYC).", "LDA permittivity and Born charges by perturbation theory in VASP (40 atoms): 1,449 s on 32 vCPUs (AMD EPYC).", "LDA relaxation under constant forces in VASP (40 atoms): 1,001 s on 32 vCPUs (AMD EPYC).", "LDA levels on a fine mesh in VASP (40 atoms): 758 s on 32 vCPUs (AMD EPYC).", "HSE06 single point in VASP (40 atoms): 1,468 s on 32 vCPUs (AMD EPYC).", "dielectric-dependent hybrid single point in VASP (40 atoms): 1,202 s on 32 vCPUs (AMD EPYC)."]}